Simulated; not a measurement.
{"formula": "GdTiO3", "space_group": "Pnma", "property": "band gap", "method": {"name": "HSE06, without phonons or spin–orbit coupling", "program": "dft", "known_error": "In our tests on 44 magnetic insulators of 3d metals, HSE06 missed the measured gap, mostly an edge of absorption, by 0.7 eV on average, and was usually too wide."}, "notes": ["The least direct gap is taken within one spin.", "HSE06's band edges were sought on its k-mesh, at points where the ground state's bands lie at or near their edges, and where its own levels pointed to a narrower gap. So a place that symmetry doesn't fix is usually taken from those bands, and is only rough.", "HSE06 can hold up moments and open a false gap in a compound that is really a metal, as many with one d electron or a mixed valence are.", "HSE06 with spin–orbit coupling isn't set up here for magnets.", "Coordinates of k are in the reciprocal axes of the conventional cell.", "The remaining notes are on the crystal's structure and ground state.", "r²SCAN+U can choose the wrong magnetic order, or give one to a crystal that really has none."], "caution": "The crystal's structure or ground state is in some doubt; see the notes after the results.", "structure": {"cell": {"a": 5.745, "b": 7.659, "c": 5.391}, "sites": [["Gd", "4c", 0.0733, 0.25, 0.478], ["Ti", "4a", 0, 0, 0], ["O", "4c", 0.4644, 0.25, 0.6156], ["O", "8d", 0.1921, 0.5551, 0.6934]], "relaxed_in": "r²SCAN+U (U = 1.4 eV on Ti)", "starting_structure": "a calculated one from the Materials Project"}, "values": {"band_gap_eV": 2.08, "gap_type": "indirect, but nearly direct", "valence_top_at": "near k = (0.33, 0.25, 0)", "conduction_bottom_at": "Γ", "least_direct_gap_eV": 2.1, "least_direct_gap_at": "Γ", "band_gap_with_spin_orbit_eV": null, "sizes_of_the_largest_moments_within_atomic_spheres_μB": {"Gd": 6.86, "Ti": 0.67}}, "ground_state": {"method": "r²SCAN+U", "program": "dft", "energy_above_hull_meV_per_atom": 0, "band_gap_eV": 1.1, "magnetic_order": "ferrimagnetic"}, "notes_on_the_results": {"notes": ["Both edges belong to the minority spin.", "The remaining notes are on the crystal's structure and ground state.", "The lowest calculated mixture of competing phases rests on the fitted energy of Ti, with which that metal's compounds are usually off by 0.1 eV for each of its atoms, and seldom by over 0.3. Alloys and other metal-rich compounds of Ti are left out in r²SCAN+U, and one of them might lower the mixture."]}, "run_times": {"this_property": ["HSE06 single point with band energies (20 atoms, 36 k-points, bands at 1 k-point, spin-polarised): 2.5 min on 16 vCPUs (AMD EPYC)."]}}